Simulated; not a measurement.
{"formula": "YSi2", "space_group": "I4_1/amd", "property": "dilute substitutional solute", "of": {"solute": "Mg"}, "method": {"name": "r²SCAN supercell, relaxed in a fixed cell and corrected for its strain", "program": "dft", "known_error": "In pure non-magnetic metals, plain r²SCAN missed 22 measured heats of solution by 0.13 eV on average and up to 0.5, 32 changes of volume by 0.6 Å³ and up to 3.8, with transition metals' the worst, and 18 bindings with a vacancy by 0.07 eV and up to 0.2, and all three heats at saturation were 0.3 to 0.7 eV too high; no compound was checked."}, "notes": ["One atom of Mg took the place of one of Si or Y in a supercell of 54 atoms that repeats every 11.1 Å, and the atoms were relaxed in the fixed cell. Each of two unlike sites was calculated.", "No site between the atoms was calculated. Each relaxation kept its starting symmetry, so a lower form with less would have been missed. Zero-point motion and the entropy of vibrations are left out.", "Only the kinds of vacancy beside the solute were calculated, and the host's commonest may be another."], "caution": "The crystal's structure or ground state is in some doubt; see the notes after the results.", "structure": {"origin_choice": 2, "cell": {"a": 4.01, "c": 14.324}, "sites": [["Y", "4a", 0, 0.75, 0.125], ["Si", "8e", 0, 0.25, 0.2922]], "relaxed_in": "r²SCAN", "starting_structure": "a calculated one from the Materials Project"}, "values": {"replaces": "Si", "heat_of_solution_from_its_element_eV": 0.24, "chemical_potential_of_the_replaced_atom_for_that_heat_from_its_element_eV": 0.0, "heat_of_solution_at_saturation_eV": 0.55, "change_of_volume_Å3_per_solute_atom": 8.1, "strongest_binding_with_a_neighbouring_vacancy_eV": 0.21, "that_vacancy_is_of": "Si"}, "ground_state": {"method": "r²SCAN", "program": "dft", "energy_above_hull_meV_per_atom": 78, "magnetic_order": "none"}, "notes_on_the_results": {"notes": ["Its heat of solution on Si is 0.24 eV, counted from hcp Mg (space group P6_3/mmc). That is for the growth of the host that favours the solute most, with a chemical potential, counted from the element at 0 K, of 0.00 eV for Si, in equilibrium with solid Y₃Si₅ from our own calculations. It would be 0.79 eV on Y, in the growth that favours each. At saturation the heat on Si is 0.55 eV, with chemical potentials, counted from the elements at 0 K, of −0.31 eV for Mg and 0.00 eV for Si, in equilibrium with solid Y₃Si₅ from our own calculations and solid Mg₂Si from the Materials Project. That heat depends on how stable solid Y₃Si₅ really is, for which only a predicted structure was used. The higher that is, the less dissolves. The host lies 78 meV per atom above its competing phases, which set the chemical potentials. Its own atoms' are on average that much higher, and one element's may be several times that, which would shift the heats.", "Relaxing moves the nearest atoms: 3 Si by 0.09 Å outwards on average. By the cell's stress and the host's bulk modulus, each atom of Mg would swell the crystal by 8.1 Å³, or 42% of a mean atom's volume. For the fixed cell's strain, 0.01 eV has been taken off its energy there. No moment was put on the solute.", "Its binding energy with a vacancy of Si at 2.37 Å is 0.21 eV, so they attract. There the Mg, which is on Si, moves 0.73 Å towards the empty site, which is 31% of the way. With other neighbours it is 0.11 eV for Si at 2.34 Å. Each is counted from the solute and the vacancy in cells of their own, with every cell corrected for its strain.", "The remaining notes are on the crystal's structure and ground state.", "Learned potentials relaxed some other structures of this formula and put them higher, and DFT didn't calculate them, so one may still be lower."]}, "run_times": {"this_property": ["Choice of a supercell: 2 s on 16 vCPUs (Intel Xeon).", "r²SCAN single point, 3 runs (6 atoms, 1,152 k-points): 6 to 14 s each on 4 vCPUs, summing to 32 s.", "r²SCAN single point, 5 runs (128 k-points): from 44 s (54 atoms) to 1.8 min (53 atoms) on 16 vCPUs (AMD EPYC), summing to 6.7 min.", "r²SCAN relaxation in a fixed cell, 10 runs (16 k-points): from 19 s (54 atoms, 4 steps) to 64 s (53 atoms, 9 steps) on 16 vCPUs, summing to 6.2 min.", "Together these used 3.5 vCPU-hours.", "Its runs, timed or not, include those on the perfect crystal, but not any shared ones behind its elements' energies and its competing phases."]}}